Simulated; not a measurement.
{"formula": "NdMoO4Br", "space_group": "P-1", "property": "point defect", "of": {"defect": "Br vacancy", "site": ["Br", "2i", 0.2449, 0.0338, 0.4827]}, "method": {"name": "DD-RSH-CAM supercell at one k-point, with the atoms held where r²SCAN left them after a search in PBEsol, and corrected for its size", "program": "VASP 6.6.1, with our DFT code for the band gap and the permittivities, and pydefect 0.10.1 for the correction", "known_error": "Seven anion vacancies' levels were 0.2 eV from measured ones on average."}, "notes": ["The remaining notes are on the crystal's structure and ground state.", "Nd is calculated as trivalent, with its 4f electrons held in the core, so their moment and levels are left out. Its PAW file is pslibrary's, regenerated with an added f projector that was set by agreement with VASP.", "The gap in r²SCAN is usually too narrow, but the 4f levels that are left out, above all Pr's and Tb's, can really lie inside a wide gap, and make the real one narrower still."], "caution": "Some of these results are doubtful; see the notes after them.", "structure": {"cell": {"a": 6.975, "b": 7.435, "c": 11.295, "alpha": 106.49, "beta": 106.85, "gamma": 92.25}, "sites": [["Nd", "2i", 0.1032, 0.3577, 0.2319], ["Nd", "2i", 0.1428, 0.1256, 0.731], ["Mo", "2i", 0.2343, 0.8191, 0.1341], ["Mo", "2i", 0.2745, 0.5895, 0.6314], ["O", "2i", 0.109, 0.021, 0.1794], ["O", "2i", 0.1246, 0.6628, 0.1994], ["O", "2i", 0.1635, 0.7932, 0.6972], ["O", "2i", 0.1761, 0.7326, 0.9652], ["O", "2i", 0.1815, 0.509, 0.4612], ["O", "2i", 0.19, 0.4295, 0.7025], ["O", "2i", 0.4629, 0.3683, 0.3218], ["O", "2i", 0.4957, 0.8685, 0.2066], ["Br", "2i", 0.2449, 0.0338, 0.4827], ["Br", "2i", 0.3056, 0.288, 0.0196]], "relaxed_in": "r²SCAN", "starting_structure": "a calculated one from the Materials Project"}, "values": {"host_band_gap_eV": 4.31, "stable_charges": [1, 0], "further_charges_may_be_stable": true, "transition_levels": [{"charges": "+1/0", "above_valence_band_eV": 2.82, "below_conduction_band_eV": 1.48}]}, "ground_state": {"method": "r²SCAN", "program": "our DFT code", "energy_above_hull_meV_per_atom": 0, "magnetic_order_without_4f_moments": "none"}, "notes_on_the_results": {"notes": ["Charges from +1 to −1 were calculated, in a supercell of 56 atoms whose images lie 10.0 Å apart. There, at one mean-value k-point, away from Γ, VASP relaxed six defect structures with PBEsol, and then, with r²SCAN, the best at each charge that the defect held. A relaxation stops, often at its first step in the second functional, once it is predicted to gain under 4 meV more in the first or 8 meV in the second, and that gain is counted. One that runs out of steps may have up to 50 meV left. The size correction (after Kumagai and Oba) uses a static permittivity of 8.5 to 10.4 by axis. Of two sites it is on the one that is lowest at a charge of +1, by 0.13 eV in PBEsol. Its other charges were started only there, and on another site its levels may differ.", "VASP then ran DD-RSH-CAM on two of the defect's structures and on the perfect cell, with the atoms held. Those are the states that were stable in r²SCAN or might become so, and the hybrid hasn't tested any other charge. The valence-band top is the perfect cell's highest level, moved by r²SCAN's step from its k-point to the true top, and the gap of 4.3 eV is DD-RSH-CAM's by our DFT code. The 4f electrons of Nd are held in the core, so any band edge, level or trapping that they would bring is left out. DD-RSH-CAM's share of exact exchange falls from 100% at short range to 27% at long range, which is the inverse of the crystal's electronic permittivity, and is half way between at 0.4 Å. Where a band edge is made of d levels whose shell isn't full, DD-RSH-CAM's gap can be far too wide: by 1 to 3 eV in the monoxides from MnO to NiO (Liu et al., 2020, J. Phys.: Condens. Matter 32, 015502). In our tests it is 0.7 eV too wide in TiO₂, whose shell is empty, and in LiCoO₂, whose cobalt has no moment, it is 6.5 eV where HSE06 gives 4.2.", "As the Fermi level rises through the gap, the defect's charge goes from +1 to 0. (+1/0) lies 2.82 eV above the valence-band top and 1.48 eV below the conduction-band bottom. No negative state was found to be stable in the gap (but no starting structure put a second electron into the first one's distortion).", "Counting from the valence-band top, the study from r²SCAN's energies, in HSE06's gap of 3.1 eV, has (+1/0) at 1.95 eV. That puts (+1/0) 1.12 eV below HSE06's conduction-band bottom. That study's energy at a charge of 0 isn't plain r²SCAN's, whose self-interaction tends to spread a carrier. The trapped electron's energy is taken from its orbital, as calculated in the same structure without that carrier.", "At a charge of +1, its 2 nearest Nd (at first 2.99 Å away) move about 0.25 Å outwards, its 6 nearest O (at first 3.25 to 3.55 Å away) move about 0.05 Å inwards, and its 2 nearest Br (at first 3.54 to 3.58 Å away) move by 0.2 to 0.5 Å inwards. At a charge of 0, with one unpaired electron and 84% of the atoms' spin on one Mo, its 2 nearest Nd (at first 2.99 Å away) move about 0.2 Å outwards, its 6 nearest O (at first 3.25 to 3.55 Å away) move by up to 0.2 Å inwards, and its 2 nearest Br (at first 3.54 to 3.58 Å away) move by 0.1 to 0.6 Å inwards.", "At a charge of 0, DD-RSH-CAM leaves a force of 1.1 eV/Å, net of any in the perfect cell, on an atom, so that state might gain up to some tenths of an eV by relaxing. With self-interaction taken out, the study in r²SCAN traps an electron 1.12 eV from the conduction-band bottom, at a charge of 0. Methods can differ by half an eV or more on such a carrier, even on one structure.", "Another form of this crystal is 2 meV per atom lower, so this one may be unstable to a distortion that this supercell can't hold."]}, "run_times": {"this_property": ["Our DFT code, r²SCAN DFPT permittivity and Born charges with their ground state (28 atoms, 36 k-points, 144-point k-mesh for the field's response in a reduced basis): 8.8 min on 16 vCPUs (AMD EPYC).", "Our DFT code, RPA@r²SCAN dielectric matrix at one q-point with its ground state (28 atoms, 2 k-points, 2,223 empty bands, 100 eV screening cutoff): 1.7 min on 16 vCPUs (AMD EPYC).", "Our DFT code, DD-RSH-CAM single point (28 atoms, 24 k-points): 8.1 min on 32 vCPUs (Intel Xeon).", "Our DFT code, DD-RSH-CAM's screened stand-in single point with band energies (28 atoms, 24 k-points, bands at 3 k-points): 11 min on 32 vCPUs (Intel Xeon).", "Our DFT code, r²SCAN single point (28 atoms, 24 k-points): 8 s on 16 vCPUs (AMD EPYC).", "Our DFT code, HSE06 single point with band energies (28 atoms, 24 k-points, bands at 3 k-points): 5.3 min on 32 vCPUs (Intel Xeon).", "Our DFT code, r²SCAN single point with band energies (28 atoms, 48 k-points, bands at 4 k-points): 14 s on 16 vCPUs (AMD EPYC).", "Our DFT code, r²SCAN DFPT Γ-point phonons, permittivity and Born charges with their ground state (28 atoms, 36 k-points, 144-point k-mesh for the field's response in a reduced basis): 98 min on 16 vCPUs (AMD EPYC).", "pydefect, finite-size charge corrections, 14 runs: 2 to 4 s each on 4 vCPUs, summing to 32 s.", "Its runs, timed or not, include those on the perfect crystal, and the semilocal search for the defect's structures."]}}